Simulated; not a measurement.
{"formula": "TlOBr", "space_group": "Pmmn", "property": "relaxed structure and formation energy", "method": {"name": "r²SCAN+rVV10", "program": "our DFT code", "known_error": "On layered crystals in our tests, it missed measured formation enthalpies by 0.08 eV per atom and volumes by 1.9% on average. Its competing phases and elements may have used any of our builds. Put on one zero, their energies agreed within 0.13 meV per atom in nine of ten, but about one magnetic run in fifty ended in another state."}, "notes": ["A learned potential took the relaxation's first steps, and DFT finished it. No distortion of lower symmetry was looked for, except any that an order of spins or orbitals brings, so the crystal may be unstable against one.", "The values with spin–orbit coupling rest on a further run, with no atom moved. All the others leave it out. In our tests on six compounds, our DFT code and VASP differed by 0.01 eV per atom on average in the coupling's effect on the formation energy.", "The hull is built from a list of measured and predicted phases of these elements, in the same method. Most of those were relaxed by a learned potential and then loosely by DFT, which in a few left the potential's cell as it was.", "Without spin–orbit coupling, which lowers free atoms of Tl, Pb, Bi and Po, the cohesive energy is too high.", "The formation energy is relative to hcp Tl, solid Br₂ and O₂ molecules."], "caution": "Some of these results are doubtful; see the notes after them.", "values": {"formation_energy_eV_per_atom": -0.731, "energy_above_hull_meV_per_atom": 0, "cohesive_energy_eV_per_atom": 2.96, "band_gap_eV": 1.0, "gap_is_direct": false, "least_direct_gap_eV": 1.14, "density_g_per_cm3": 7.27, "volume_Å3_per_atom": 22.87, "magnetic_order": "none", "formation_energy_with_spin_orbit_eV_per_atom": -0.701, "band_gap_with_spin_orbit_eV": 0.93, "least_direct_gap_with_spin_orbit_eV": 1.05, "dimensions_of_bonding": 2, "is_polar": false, "nearest_neighbours_Å": {"Tl–O": 2.21, "Tl–Br": 2.74}, "neighbours": {"Tl": "4 O (2 at 2.21 and 2 at 2.35 Å) and 2 Br at 2.74 Å", "Br": "2 Tl at 2.74 Å (87° apart)", "O": "4 Tl (2 at 2.21 and 2 at 2.35 Å)"}, "shortest_distances_of_other_pairs_Å": {"Tl–Tl": 3.53}, "lowest_mixture_of_other_formulas": [{"formula": "Tl2O3", "space_group": "Ia-3", "share_of_atoms": 0.556, "formation_energy_eV_per_atom": -0.844, "structure_is_from": "the Materials Project"}, {"formula": "TlBr3", "space_group": "C2/m", "share_of_atoms": 0.444, "formation_energy_eV_per_atom": -0.577, "structure_is_by_analogy": true}], "energy_above_that_mixture_meV_per_atom": -6}, "structure": {"origin_choice": 2, "cell": {"a": 3.779, "b": 4.164, "c": 8.723}, "sites": [["Tl", "2a", 0.25, 0.25, 0.1227], ["Br", "2b", 0.25, 0.75, 0.6496], ["O", "2b", 0.25, 0.75, 0.0372]], "relaxed_in": "r²SCAN+rVV10", "before_relaxation": {"source": "a calculated one, made by putting other elements into a structure from the Materials Project or the Crystallography Open Database and relaxing it with the learned potential PET-OMat", "space_group": "Pmmn", "origin_choice": 2, "cell": {"a": 3.829, "b": 4.283, "c": 9.38}, "sites": [["Tl", "2a", 0.25, 0.25, 0.1152], ["Br", "2b", 0.25, 0.75, 0.6697], ["O", "2b", 0.25, 0.75, 0.0349]]}}, "notes_on_the_results": {"notes": ["Through its 2 Br and 4 O, Tl shares edges with 6 Tl, and corners with 2 Tl (Tl–O–Tl 141°).", "The strongest bonds, judged by their lengths, form layers, and the shortest contact between those is Br–Br at 3.84 Å.", "Learned potentials relaxed some other structures of this formula and put them higher, and DFT didn't calculate them, so one may still be lower.", "No moments survive from a start with parallel spins.", "The band gap is indirect, from the zone-boundary point k = (0, 0, 0.5) to Γ. The least direct gap lies at Γ. Here k is in the reciprocal axes of the conventional cell.", "At its size, the gap in r²SCAN+rVV10 is typically 20 to 40% too narrow, by our tests, and can be under half the real one."]}, "run_times": {"relaxation_and_ground_state": ["Our DFT code, r²SCAN+rVV10 single point, 2 runs (6 atoms): 7 s (60 k-points, spin-polarised) and 7 s (48 k-points) on 4 vCPUs (AMD EPYC).", "Our DFT code, r²SCAN+rVV10 relaxation (6 atoms, 60 k-points, 7 steps): 9 s on 4 vCPUs (AMD EPYC).", "Our DFT code, r²SCAN+rVV10 relaxation (6 atoms, 252 k-points, 6 steps): 9 s on 16 vCPUs (AMD EPYC).", "Our DFT code, r²SCAN+rVV10 single point with band energies, 2 runs (6 atoms, 64 k-points): 7 s (bands at 105 k-points) and 9 s (bands at 28 k-points) on 4 vCPUs (AMD EPYC).", "Our DFT code, r²SCAN+rVV10+SOC single point with band energies (6 atoms, 48 k-points, bands at 13 k-points): 12 s on 4 vCPUs (AMD EPYC).", "Together these used 5.8 vCPU-minutes."]}}